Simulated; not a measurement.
{"property": "core-level binding energies and their shifts (XPS)", "surface": "bare GaAs(110)", "species": "O3 (ozone), after a reaction on the surface. It is split into O2 (bonded to the surface's As and Ga) and O (bonded to the surface's Ga). Within the adsorbate 1 O–O bond opened. Within the slab 2 As–Ga bonds opened.", "structure_from": "r²SCAN+rVV10 in our DFT code relaxed it, after a search with a learned potential. That search was for the whole adsorbate and met this product on the way, so other products may lie lower, and the barrier to it wasn't calculated. In that functional it lies at -4.91 eV from the clean slab and the free adsorbate.", "series": ["Core levels of the products of the adsorption of oxidants on bare GaAs(110), changing the oxidant", "Core levels of the products of the adsorption of O3 on the bare (110) faces of zinc-blende semiconductors, changing the compound"], "slab": "The slab was cut from the bulk crystal, with 5 atomic layers and a bare, relaxed back. The lowest 2 are held. Here its cell has 30 Ga, 30 As and 3 O in all, on 1.35 nm², which makes 0.74 of the added species per nm².", "definition": "A binding energy is the energy that takes one electron out of that atom's core shell, with the other electrons relaxed and the nuclei held, as in the main line of an X-ray photoelectron spectrum (XPS). It counts from the clean face's vacuum level, with the substrate's own lines held where they are on the clean face, as spectra are aligned in practice. A measured spectrum counts from the sample's Fermi level, and so lies several eV lower, so it's the distances between the lines here, the substrate's included, that compare with one. A shift is this line less the other, so that a positive one is a higher binding energy. Its initial-state part is the change in the depth of the shell's Kohn–Sham level without a hole, and its final-state part is the rest, which is negative where the hole is better screened. Satellites, multiplets and vibrations are left out.", "method": "Plane-wave PAW DFT in VASP 6.6.1, in r²SCAN, HSE06 and PBEsol, all on that one structure, with a cutoff of 450 eV, real-space projectors, Gaussian smearing of 0.05 eV, a shifted 2×2 mesh, and the Coulomb kernel cut off across the vacuum. The PAW files are Ga_d, As_GW and O. Each energy is the difference of two self-consistent total energies, with and without the hole (ΔSCF). The hole is spherical and has no spin, and the rest of the core is frozen. The runs have no spin. The electron leaves the slab. Our own classical correction turns the thin slab, with a hole in every cell, into a thick solid with one hole. It treats the hole as a charge in a layered dielectric (after Komsa and Pasquarello, Phys. Rev. Lett. 110, 095505, 2013), whose permittivity is the slab's own answer to a field in r²SCAN. With a hole the bands' fillings are held, with few or no empty bands, so VASP's warnings of too few bands and of their order are expected. The energy is minimised until a step gains under 3 meV, or for at most 16 steps (twice, if those still gain over 30), in PBEsol from the ground state's orbitals, and then in each other functional from the last one's. That aims at the state which grows out of the ground state, though where the hole pulls an empty level down, electrons can drift into it. HSE06 took one point of that mesh, plus r²SCAN's change from there to the whole mesh. Charges are Bader's, from critic2, and count the hole's own. They're only a rough guide to a shift, since a hole makes its atom's basin swell, and the border between two atoms of one element moves easily. So a species' gain of Bader electrons overstates what the hole draws from the slab, most of all where its atom is bonded to the surface. A bond here is a distance within about 0.4 Å of the sum of two covalent radii.", "scale": "The calculation gives only differences, so each functional is made to match one measured line of each element, which no shift depends on: O 1s at 539.9 eV in H2O gas (as given by Ozaki et al., 2016); Ga 2p3/2 at 1116.4 eV from the Fermi level in gallium (as given by the X-Ray Data Booklet), with HSE06 made to match r²SCAN on GaMe3 gas instead; As 3d5/2 at 41.7 eV from the Fermi level in arsenic (as given by the X-Ray Data Booklet), with HSE06 made to match r²SCAN on AsH3 gas instead. ", "known_errors": "Our lab check was on bare and ended faces of Si, Ge, diamond and SiC, small organic molecules on Si and Ge, and bare III–V faces. r²SCAN missed 31 measured shifts between two lines of one element in one sample by 0.12 eV on average, or 25% of their mean size (HSE06 by 0.12 eV and PBEsol by 0.14 eV), and by 0.6 at most, and had the right sign in 24 of the 25 of 0.2 eV or more. It missed 6 distances between lines of unlike elements by 0.17 eV on average, or 0.06% (HSE06 by 0.16 eV and PBEsol by 0.24 eV), and by 0.3 at most. In a change of those from one species or surface to another it missed by 0.23 eV, or 25% of the changes' mean size. That met our own marks. It had no case like this one, with such a species on this sort of substrate, so these values' errors may be larger. The scale of Ga and As is set in a metallic crystal, and carries over to other materials less well. On such scales r²SCAN's binding energies of gases were off from measurements by -0.1 to +0.1 eV for Sn, -1.2 to -0.3 eV for Ti, -1.1 to -0.3 eV for Cr, +0.3 to +0.4 eV for Fe and +0.2 to +0.9 eV for Co (at most 0.3%), and no other element was tested. A distance between such a line and another element's has that error too, and shifts between like compounds should be surer. On the molecules by which we chose the PAW files, r²SCAN's shifts differed on average from those of all-electron PySCF, whose whole core relaxes, by 0.03 eV for O (2%; 8 molecules; 0.05 eV in the final-state part alone), 0.04 eV for Ga (2%; 4 molecules; 0.29 eV in the final-state part alone) and 0.07 eV for As (3%; 3 molecules; 0.03 eV in the final-state part alone). In tests on a few insulators and semiconductors, a line moved by 0.03 eV on average and 0.16 at most with the holes twice as far apart, at the same coverage (21 holes, in PBEsol); by 0.03 eV on average and 0.10 at most with a thicker slab (9 holes, in PBEsol); by 0.01 eV on average and 0.08 at most with a finer k-mesh (15 holes, in PBEsol); by 0.03 eV on average and 0.13 at most with a cutoff of 600 eV and exact projectors (9 holes, in r²SCAN). Between our thin slabs of one compound, the distance of the substrate's own lines from each other varies by up to about 0.4 eV (0.7 in SrTiO₃). No shift of a surface species from a free molecule was checked against measurements, and such a one also has the error of the face's vacuum level. The lines are for this coverage, and include the field of the species in the other cells. In three PBEsol tests outside metals, a quarter of the coverage moved a line by 0.14 to 0.37 eV, or 14 to 27% of the species' change to the vacuum level. A line also depends on its structure: bonds 0.02 Å shorter moved one molecule's Hf 4f by 0.22 eV.", "substrate": {"about": "Its own lines are of a hole on one atom near the clean slab's middle, which is only 4 Å under its outermost atoms, moved by their initial-state shifts to the mean of that element's atoms there.", "binding_energy_eV": {"Ga 2p3/2": {"r²SCAN": 1121.82, "HSE06": 1121.84, "PBEsol": 1121.66}, "As 3d5/2": {"r²SCAN": 45.7, "HSE06": 45.74, "PBEsol": 45.76}}, "electronic_permittivity_in_the_slab's_middle_in_r²SCAN": 12.2, "change_of_the_vacuum_level_from_the_clean_face's_in_r²SCAN_eV": -0.01}, "lines": [{"line": "O 1s", "atom": "O1", "which_is": "O, bonded to 3 Ga of the surface", "atoms_like_it_with_itself": 1, "bond_lengths_ang": {"surface Ga": [1.91, 1.95, 2.03]}, "height_over_the_clean_face's_outermost_heavy_atom_ang": -0.9, "binding_energy_eV": {"r²SCAN": 535.46, "HSE06": 535.4, "PBEsol": 535.51}, "shifts": [{"from": "free O3's O bonded to O", "eV": {"r²SCAN": -6.29, "HSE06": -6.35, "PBEsol": -6.27}, "initial-state_part_in_r²SCAN_eV": -2.45, "final-state_part_in_r²SCAN_eV": -3.84}], "in_r²SCAN": {"bader_charge_without_and_with_the_hole_e": [-1.26, -0.8], "species'_gain_of_bader_electrons_with_the_hole": 0.52, "correction_for_the_hole's_images_already_included_eV": 2.04}}, {"line": "O 1s", "atom": "O2", "which_is": "O in O2, bonded to O, and to As and Ga of the surface", "atoms_like_it_with_itself": 1, "bond_lengths_ang": {"O": [1.5], "surface As": [1.89], "surface Ga": [2.0]}, "height_over_the_clean_face's_outermost_heavy_atom_ang": 1.0, "doubt": "Its energy was slow to settle, probably as electrons drifted into a level that the hole pulls down. So every functional's value may include some or all of that transfer, and a measured line may be split, or lie higher. ", "binding_energy_eV": {"r²SCAN": 537.59, "HSE06": 537.74, "PBEsol": 537.55}, "shifts": [{"from": "free O3's O bonded to O", "eV": {"r²SCAN": -4.16, "HSE06": -4.01, "PBEsol": -4.22}, "initial-state_part_in_r²SCAN_eV": -0.17, "final-state_part_in_r²SCAN_eV": -3.99}], "in_r²SCAN": {"bader_charge_without_and_with_the_hole_e": [-0.65, -0.46], "species'_gain_of_bader_electrons_with_the_hole": 0.69, "correction_for_the_hole's_images_already_included_eV": 2.09}}, {"line": "O 1s", "atom": "O3", "which_is": "O in O2, bonded to O, and to As of the surface", "atoms_like_it_with_itself": 1, "bond_lengths_ang": {"O": [1.5], "surface As": [1.87]}, "height_over_the_clean_face's_outermost_heavy_atom_ang": 2.0, "doubt": "Its energy was slow to settle, probably as electrons drifted into a level that the hole pulls down. So every functional's value may include some or all of that transfer, and a measured line may be split, or lie higher. ", "binding_energy_eV": {"r²SCAN": 536.55, "HSE06": 536.81, "PBEsol": 536.44}, "shifts": [{"from": "free O3's O bonded to O", "eV": {"r²SCAN": -5.2, "HSE06": -4.94, "PBEsol": -5.33}, "initial-state_part_in_r²SCAN_eV": -1.06, "final-state_part_in_r²SCAN_eV": -4.14}], "in_r²SCAN": {"bader_charge_without_and_with_the_hole_e": [-0.51, -0.36], "species'_gain_of_bader_electrons_with_the_hole": 0.77, "correction_for_the_hole's_images_already_included_eV": 2.1}}, {"line": "Ga 2p3/2", "atom": "Ga4", "which_is": "surface Ga bonded to 2 As, and to 2 O of the species", "atoms_like_it_with_itself": 1, "bond_lengths_ang": {"As": [2.45, 2.51], "species O": [1.95, 2.0]}, "height_over_the_clean_face's_outermost_heavy_atom_ang": -0.6, "binding_energy_eV": {"r²SCAN": 1122.38, "HSE06": 1122.43, "PBEsol": 1122.15}, "shifts": [{"from": "the substrate's own line", "eV": {"r²SCAN": 0.56, "HSE06": 0.6, "PBEsol": 0.49}, "initial-state_part_in_r²SCAN_eV": -0.04, "final-state_part_in_r²SCAN_eV": 0.6}], "in_r²SCAN": {"bader_charge_without_and_with_the_hole_e": [1.17, 1.23], "correction_for_the_hole's_images_already_included_eV": 2.02}}, {"line": "As 3d5/2", "atom": "As5", "which_is": "surface As bonded to Ga, and to 2 O of the species", "atoms_like_it_with_itself": 1, "bond_lengths_ang": {"Ga": [2.53], "species O": [1.87, 1.89]}, "height_over_the_clean_face's_outermost_heavy_atom_ang": 1.4, "doubt": "Its energy was slow to settle, probably as electrons drifted into a level that the hole pulls down. So every functional's value may include some or all of that transfer, and a measured line may be split, or lie higher. ", "binding_energy_eV": {"r²SCAN": 47.6, "HSE06": 47.84, "PBEsol": 47.46}, "shifts": [{"from": "the substrate's own line", "eV": {"r²SCAN": 1.9, "HSE06": 2.1, "PBEsol": 1.7}, "initial-state_part_in_r²SCAN_eV": 1.62, "final-state_part_in_r²SCAN_eV": 0.28}], "in_r²SCAN": {"bader_charge_without_and_with_the_hole_e": [0.77, 0.68], "correction_for_the_hole's_images_already_included_eV": 2.08}}, {"line": "Ga 2p3/2", "atom": "Ga6", "which_is": "surface Ga bonded to 3 As, and to O of the species", "atoms_like_it_with_itself": 2, "bond_lengths_ang": {"As": [2.47, 2.53, 2.58], "species O": [2.03]}, "height_over_the_clean_face's_outermost_heavy_atom_ang": -0.5, "binding_energy_eV": {"r²SCAN": 1122.01, "HSE06": 1122.09, "PBEsol": 1121.82}, "shifts": [{"from": "the substrate's own line", "eV": {"r²SCAN": 0.19, "HSE06": 0.25, "PBEsol": 0.16}, "initial-state_part_in_r²SCAN_eV": -0.19, "final-state_part_in_r²SCAN_eV": 0.38}], "in_r²SCAN": {"bader_charge_without_and_with_the_hole_e": [0.87, 0.82], "range_of_the_like_atoms'_initial-state_shifts_from_this_one_eV": [0.0, 0.18], "correction_for_the_hole's_images_already_included_eV": 2.09}}], "agreement_of_the_functionals": {"shifts_whose_sign_they_agree_on": 6, "shifts_whose_sign_they_disagree_on": 0, "their_mean_span": "0.21 eV, or 7% of the shifts' mean size"}, "clean_face's_top_atoms'_binding_energies_in_r²SCAN_eV": ["As bonded to 3 Ga, 0.0 Å deep: 45.49", "Ga bonded to 3 As, 0.7 Å deep: 1122.11"], "structure": {"about": "In Å, with z along the outward normal. The atoms with lines are numbered, and the rest of the species and the slab's nearest atoms follow.", "cell_ang": [[11.98, 0.0, 0.0], [0.0, 11.295, 0.0], [0.0, 0.0, 21.0]], "atoms": ["O1 0.00 0.00 0.00", "O2 1.12 -1.92 1.91", "O3 0.51 -0.95 2.89", "Ga4 1.71 -0.87 0.31", "As5 -0.66 -2.31 2.38", "Ga6 -1.69 -1.01 0.47", "Ga -0.04 1.41 -1.29", "As 1.91 -2.68 -1.32", "As -2.02 -2.65 -1.34", "As 3.83 0.34 0.93", "As -3.88 0.28 0.94", "As -0.05 0.12 -3.36", "As -0.08 -5.27 0.86"]}, "run_times": ["the ground state of a slab in VASP, in PBEsol and then r²SCAN, with its answer to a field (63 atoms): 510 s on 16 vCPUs (Intel Xeon).", "the ground state of a slab in VASP, in PBEsol and then r²SCAN and then HSE06 (63 atoms): 1,480 s on 16 vCPUs (AMD EPYC).", "a core hole of a slab in VASP, in PBEsol and then r²SCAN, 6 runs (63 atoms): 348 to 589 s each on 16 vCPUs (AMD EPYC, Intel Xeon).", "a core hole of a slab in VASP, in PBEsol and then r²SCAN and then HSE06, 6 runs (63 atoms): 835 to 1,698 s each on 16 vCPUs (AMD EPYC)."]}